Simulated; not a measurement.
{"formula": "Y2RuPt3Si4", "space_group": "P-4m2", "property": "optical response and colour of a metal", "method": {"name": "r²SCAN", "program": "dft", "known_error": "In our tests on 21 metals, its reflectance near 633 nm missed the measured one by 4 percentage points in the median, but by 19 to 28 in copper, TiN and AuAl₂, and in an earlier test by 38 in VN."}, "notes": ["The spectrum is that of independent particles, without local fields or spin–orbit coupling. The free electrons' damping isn't calculated, but taken as 0.1 eV. The transitions between bands are smeared by 0.1 eV, and their lifetimes, which would smooth peaks and dips, are left out.", "A reflectance is a flat surface's at normal incidence, and the colour is that of its mirror reflection in daylight. They and ε are means over polarisations. The film is free-standing and has that mean ε, and the sunlight is AM1.5G. The sphere is far smaller than the wavelength, and a value for a range is a mean over photon energy.", "The lowest plasmon is taken as the first energy at which ε₁ rises through zero with an ε₂ under 2, or under 5 if that zero is sharp. The strongest peak of energy loss can lie far higher. Over 8 eV ε₁ often grazes zero, so the plasmon can be many eV wide, and another zero could have counted. Its energy hasn't been tested against measurement."], "values": {"unscreened_plasma_energy_of_free_electrons_eV": 3.99, "least_unscreened_plasma_energy_over_polarisations_eV": 2.14, "polarisation_of_plasmon_and_onset": "across c", "lowest_plasmon_eV": 18.74, "interband_onset_eV": null, "reflectance_percent": {"450 nm": 44, "550 nm": 50, "633 nm": 50, "650 nm": 50}, "permittivity_at_633_nm": {"ε1": 2.0, "ε2": 17}, "interband_ε2": {"0.5 eV": 35, "0.75 eV": 34, "1 eV": 29, "1.25 eV": 26, "1.5 eV": 17, "2 eV": 17, "3 eV": 12, "5 eV": 8.8}, "colour_CIELAB": {"L*": 75, "a*": 1, "b*": 5, "C*": 5}, "sunlight_absorbed_by_an_opaque_piece_percent": 47, "daylight_through_a_10_nm_film_percent": 29, "width_of_hyperbolic_range_eV": 0.0, "absorption_of_a_small_sphere_in_water_um2_per_um3": {"400 to 700 nm": 16, "700 to 1350 nm": 6.7}, "mean_interband_ε2_from_800_to_2500_nm": 28}, "structure": {"cell": {"a": 4.12, "c": 9.936}, "sites": [["Y", "2g", 0, 0.5, 0.2531], ["Ru", "1a", 0, 0, 0], ["Pt", "1b", 0.5, 0.5, 0], ["Pt", "2g", 0, 0.5, 0.6282], ["Si", "1c", 0.5, 0.5, 0.5], ["Si", "1d", 0, 0, 0.5], ["Si", "2g", 0, 0.5, 0.8708]], "relaxed_in": "r²SCAN", "starting_structure": "a calculated one from the Alexandria database"}, "ground_state": {"method": "r²SCAN", "program": "dft", "energy_above_hull_meV_per_atom": 0, "magnetic_order": "none"}, "notes_on_the_results": {"notes": ["The free electrons' plasma energy is 3.99 eV (4.6 across c and 2.1 along c). The plasmon is given for light polarised across c, where the crystal conducts best. That polarisation's ε₁ first rises through zero at 1.40 eV, but with an ε₂ of 16 that is too damped to count as a plasmon. The lowest zero that is sharp, or has little loss, is the plasmon at 18.74 eV.", "Up to 8 eV, the mean ε₂ of the transitions between bands has a local peak of 10 at 4.6 eV. For light polarised across c, the ε₂ of the transitions between bands is already over 1 at 0.3 eV, the lowest energy that is looked at, so no onset is given. A clear window, in which it stays under 1 just above the plasmon, is looked for only where the plasmon lies under 5 eV.", "At 633 nm, by axis, ε is 5.1 + 16i across c and −4.3 + 19i along c. Depending on the polarisation, it reflects 46% across c and 58% along c, a contrast of 11 points by the unrounded values.", "The absorption of a small sphere of it in water has no strong, clear peak between 0.5 and 5 eV, but rises to 48 μm² per μm³ by 5 eV. The sphere's plasmon needs ε₁ near −3.5 and a small ε₂.", "From 5.29 eV to 6.84 eV, ε₁ is negative for one polarisation and positive for another, and that is the widest of several such stretches. But to count as hyperbolic it has to be larger in size than ε₂ in both, and no such range is 0.05 eV wide. Within that stretch it comes nearest at 5.80 eV, where ε is 1.5 + 6.9i across c and −0.91 + 7.7i along c."]}, "run_times": {"this_property": ["r²SCAN single point with independent-particle optics (10 atoms, 384 k-points, 81 empty bands, k·p interpolation between the k-points): 27 min on 4 vCPUs (AMD EPYC)."]}}